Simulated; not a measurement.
{"formula": "LaInGeS4", "space_group": "P2_1", "property": "point defect", "of": {"defect": "interstitial H"}, "method": {"name": "HSE06 supercell at one k-point, with the atoms held where r²SCAN+rVV10 left them after a search in PBEsol, and corrected for its size", "program": "VASP 6.6.1, with our DFT code for the band gap and the permittivities, and pydefect 0.10.1 for the correction"}, "notes": ["Charges from +1 to −1 were calculated, in a supercell of 56 atoms whose images lie 11.3 Å apart. There, at one mean-value k-point, away from Γ, VASP relaxed twelve defect structures with PBEsol, and then, with r²SCAN+rVV10, the best at each charge that the defect held. A relaxation stops, often at its first step in the second functional, once it is predicted to gain under 4 meV more in the first or 8 meV in the second, and that gain is counted. One that runs out of steps may have up to 50 meV left. The size correction (after Kumagai and Oba) uses a static permittivity of 15.1 to 19.4 by axis.", "Only its likeliest places were calculated, so a lower one may have been missed. Only the nearest neighbours are listed, so longer bonds may be left out.", "The remaining notes are on the crystal's structure and ground state.", "The gap in r²SCAN+rVV10 is typically 20 to 30% too narrow, by our tests."], "caution": "The crystal's structure or ground state is in some doubt; see the notes after the results.", "values": {"host_band_gap_eV": 2.17, "stable_charges": [1, -1], "transition_levels": [{"charges": "+1/-1", "above_valence_band_eV": 1.4, "below_conduction_band_eV": 0.78}]}, "structure": {"cell": {"a": 6.658, "b": 6.712, "c": 8.517, "beta": 107.42}, "sites": [["La", "2a", 0.2355, 0, 0.0554], ["In", "2a", 0.2801, 0.0933, 0.5676], ["Ge", "2a", 0.2111, 0.5316, 0.8064], ["S", "2a", 0.0244, 0.2744, 0.2364], ["S", "2a", 0.0147, 0.2599, 0.7778], ["S", "2a", 0.4046, 0.5675, 0.0688], ["S", "2a", 0.4103, 0.5181, 0.6423]], "relaxed_in": "r²SCAN+rVV10", "starting_structure": "a calculated one from the Open Quantum Materials Database"}, "ground_state": {"method": "r²SCAN+rVV10", "program": "our DFT code", "energy_above_hull_meV_per_atom": 126, "magnetic_order": "none"}, "notes_on_the_results": {"notes": ["VASP then ran HSE06 on four of the defect's structures and on the perfect cell, with the atoms held. Those are the states that were stable in r²SCAN or might become so, and the hybrid hasn't tested any other charge. The valence-band top is the perfect cell's highest level, moved by r²SCAN's step from its k-point to the true top, and the gap of 2.2 eV is HSE06's by our DFT code.", "As the Fermi level rises through the gap, the defect's charge goes from +1 to −1. (+1/−1) lies 1.40 eV above the valence-band top and 0.78 eV below the conduction-band bottom. It takes more than one electron at once (negative U), and there the charge 0 lies 0.42 eV higher.", "Counting from the valence-band top, the study from r²SCAN+rVV10's energies, in the same gap, has (+1/−1) at 1.28 eV.", "At a charge of +1, it has 1 S at 1.37 Å, and one In atom has moved 0.8 Å away from it. At a charge of −1, it has 1 S at 1.35 Å, and one S atom has moved 1.0 Å off its site.", "Much of the conduction-band bottom lies on La, whose 4f levels r²SCAN+rVV10 misplaces, so the defect's levels are less sure than usual. In r²SCAN+rVV10 the lowest state at a charge of −1 came from the proton's own structure, and lies 0.38 eV below the best from the other starting structures. From +1 to that state the H stays bonded to S, and one Ge–S bond lengthens from 2.30 to 3.05 Å.", "The remaining notes are on the crystal's structure and ground state.", "The crystal's relaxation moved far from the starting structure."], "on_the_method": {"known_error": "This sort of defect wasn't checked systematically, but donors' levels deeper than 0.1 eV were 0.3 eV from measured ones on average, and anion vacancies' 0.5 eV."}}, "run_times": {"this_property": ["Our DFT code, r²SCAN single point (14 atoms, 24 k-points): 12 s on 4 vCPUs (AMD EPYC).", "Our DFT code, r²SCAN single point (14 atoms, 120 k-points): 12 s on 16 vCPUs (AMD EPYC).", "Our DFT code, r²SCAN single point with band energies, 2 runs (14 atoms, 24 k-points): 17 s (bands at 74 k-points) and 19 s (bands at 85 k-points) on 16 vCPUs (AMD EPYC).", "Our DFT code, r²SCAN single point with band energies (14 atoms, 60 k-points, bands at 4 k-points): 20 s on 4 vCPUs (AMD EPYC).", "Our DFT code, HSE06 single point with band energies (14 atoms, 24 k-points, bands at 4 k-points): 2.7 min on 16 vCPUs (AMD EPYC).", "Our DFT code, r²SCAN DFPT Γ-point phonons, permittivity and Born charges with their ground state (14 atoms, 48 k-points, further k-points of its own for the field's response): 83 s on 16 vCPUs (AMD EPYC).", "pydefect, finite-size charge corrections, 16 runs: 2 to 4 s each on 4 vCPUs, summing to 35 s.", "Its runs, timed or not, include those on the perfect crystal, and the semilocal search for the defect's structures."]}}